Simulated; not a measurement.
{"formula": "Rb3Y3NpO8", "space_group": "R-3m", "property": "relaxed structure and formation energy", "method": {"name": "r²SCAN", "program": "dft", "known_error": "On compounds of Pa to Cm in our tests, with or without rVV10, it missed over 50 measured formation enthalpies by 0.07 to 0.08 eV per atom and 147 volumes by 2.2% on average."}, "notes": ["A learned potential took the relaxation's first steps, and DFT finished it. No distortion of lower symmetry was looked for, except any that an order of spins or orbitals brings, so the crystal may be unstable against one.", "The values with spin–orbit coupling rest on a further run, with no atom moved and the spins started along c. All the others leave it out. With Pa to Cm we haven't tested the coupling's effect on the formation energy against measurement, and it can differ much between functionals and between programs.", "The hull is built from a list of measured and predicted phases of these elements, in the same method. Most of those were relaxed by a learned potential and then loosely by DFT, which in a few left the potential's cell as it was.", "In our tests the cohesive energies of 22 transition metals missed by 0.4 eV per atom on average, and a compound carries its elements' errors in proportion.", "In our tests the cohesive energies of Th to Cm missed by up to 1 eV per atom.", "A label such as O1 counts that element's sites, in the structure's order.", "The formation energy is relative to bcc Rb, hcp Y (ferromagnetic in r²SCAN, unlike the real metal; the moments lower that metal by about 40 meV per Y atom), α-Np and O₂ molecules.", "Our list of phases has no other structure of this formula, so none was compared.", "A partly filled 5f shell has several states in r²SCAN, and a calculation can end in one that is up to 0.1 eV per atom above the lowest, with another gap and another ranking of the magnetic orders.", "The moments on neptunium are the spins alone, without the orbital moment, which opposes the spin and is usually as large or larger. The real moments on neptunium, and their order, may be quite different, or they may vanish.", "Neptunium has no stable isotope, so this crystal is radioactive.", "With spin–orbit coupling a gap in r²SCAN is usually too narrow, so it needn't be nearer the real one than the gap without.", "r²SCAN can choose the wrong magnetic order, or give one to a crystal that really has none."], "caution": "Some of these results are doubtful; see the notes after them.", "structure": {"cell": {"a": 6.963, "c": 19.771}, "sites": [["Rb", "9d", 0.5, 0, 0.5], ["Y", "9e", 0.5, 0, 0], ["Np", "3a", 0, 0, 0], ["O", "6c", 0, 0, 0.2766], ["O", "18h", 0.1626, 0.8374, 0.0557]], "relaxed_in": "r²SCAN", "before_relaxation": {"source": "a calculated one from the Alexandria database", "space_group": "R-3m", "cell": {"a": 7.01, "c": 19.962}, "sites": [["Rb", "9d", 0.5, 0, 0.5], ["Y", "9e", 0.5, 0, 0], ["Np", "3a", 0, 0, 0], ["O", "6c", 0, 0, 0.2766], ["O", "18h", 0.1614, 0.8386, 0.0555]]}}, "values": {"formation_energy_eV_per_atom": -3.066, "energy_above_hull_meV_per_atom": 37, "cohesive_energy_eV_per_atom": 5.85, "band_gap_eV": 1.39, "gap_is_direct": false, "least_direct_gap_eV": 1.41, "density_g_per_cm3": 5.33, "volume_Å3_per_atom": 18.45, "magnetic_order": "ferromagnetic", "kind_of_order_is_decided_in_this_method": false, "net_moment_μB_per_formula_unit": 3.0, "formation_energy_with_spin_orbit_eV_per_atom": -3.068, "band_gap_with_spin_orbit_eV": 1.19, "dimensions_of_bonding": 3, "is_polar": false, "nearest_neighbours_Å": {"Np–O": 2.25, "Y–O": 2.3, "Rb–O": 2.96}, "neighbours": {"Rb": "6 O at 2.96 Å", "Y": "6 O (2 at 2.30 and 4 at 2.31 Å) [YO₆ octahedron, angles 79 to 101°]", "Np": "6 O at 2.25 Å [NpO₆ octahedron, angles 82 to 98°]", "O1": "3 Y at 2.30 Å and 3 Rb at 2.96 Å", "O2": "1 Np at 2.25 Å, 2 Y at 2.31 Å and 2 Rb at 2.96 Å"}, "shortest_distances_of_other_pairs_Å": {"Rb–Rb": 3.48, "Y–Y": 3.48, "Y–Np": 3.48, "Rb–Y": 3.86, "Rb–Np": 3.86}, "lowest_mixture_of_other_formulas": [{"formula": "RbYO2", "space_group": "P6_3/mmc", "share_of_atoms": 0.8, "formation_energy_eV_per_atom": -2.957, "structure_is_by_analogy": true}, {"formula": "NpO2", "space_group": "Fm-3m", "share_of_atoms": 0.2, "formation_energy_eV_per_atom": -3.689, "structure_is_from": "the Materials Project"}], "energy_above_that_mixture_meV_per_atom": 37}, "notes_on_the_results": {"notes": ["Another state ties with parallel spins, which are shown by convention.", "The lowest orders that were compared lie within 1 meV per magnetic atom of each other, so in this method the crystal would order only below about 10 K, if at all, unless other pairs of spins couple more strongly.", "Through its 6 O, Y shares edges with 4 Y and 2 Np. Through its 6 O, Np shares edges with 6 Y. That count leaves out Rb.", "The magnetic order is undecided, since the lowest states are too close to rank with confidence.", "The band gap is indirect, from Γ to the zone-boundary point k = (0, 0.5, 1). Both edges of the gap belong to the majority spin. The least direct gap within one spin lies at a point near k = (0.33, 0.22, 0.11). r²SCAN puts the filled 5f levels of neptunium too high and the empty ones too low, so the real gap may be much wider than r²SCAN's, as it was by 1.5 to 2 eV in our tests of three dioxides. Here k is in the reciprocal axes of the conventional cell."]}, "run_times": {"relaxation_and_ground_state": ["The learned potential PET-OMat, first guess at the structure, which DFT may not use (15 atoms): 10 s on 4 vCPUs (AMD EPYC).", "r²SCAN single point, 6 runs: from 11 s (15 atoms, 25 k-points, light settings) to 38 s (15 atoms, 50 k-points, spin-polarised) on 4 vCPUs (Intel Xeon), summing to 2.5 min.", "r²SCAN single point, 5 runs (spin-polarised): from 10 s (15 atoms, 200 k-points) to 55 s (30 atoms, 100 k-points) on 16 vCPUs, summing to 2.0 min.", "r²SCAN relaxation (15 atoms, 50 k-points, spin-polarised, 6 steps): 42 s on 16 vCPUs (Intel Xeon).", "r²SCAN single point with band energies, 2 runs (15 atoms, 200 k-points, spin-polarised): 12 s (bands at 32 k-points) and 13 s (bands at 38 k-points) on 16 vCPUs (AMD EPYC).", "r²SCAN single point with band energies (15 atoms, 25 k-points, bands at 15 k-points, spin-polarised): 55 s on 4 vCPUs (Intel Xeon).", "r²SCAN+SOC single point with band energies, 2 runs (15 atoms, 25 k-points): 61 s (bands at 15 k-points) and 4.3 min (with a search for the band edges over many further k-points) on 16 vCPUs (Intel Xeon).", "Together these used 2.5 vCPU-hours."]}}